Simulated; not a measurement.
{"formula": "SrYCuSe2S", "space_group": "Cmcm", "property": "Seebeck coefficient against doping and temperature", "of": {"carriers": "electrons"}, "method": {"name": "Boltzmann equation at a constant relaxation time, on HSE06's bands with spin–orbit coupling, as our own script fitted them to its levels and r²SCAN's", "program": "The DFT code and BoltzTraP2 26.3.1", "known_error": "In our only tests with gaps over 1 eV in r²SCAN, on three oxides and TiCoSb, whose gaps reach 2.2 eV, it fell short of all 14 measured coefficients, typically by a third. Our checks add no k-points between the lines that a note describes, so a value can occasionally be off by several times what they show, above all where many bands cross near an edge, as in a supercell."}, "notes": ["Each mass is that of one parabolic band with as many electrons and the same conductivity or Seebeck coefficient.", "The values without an axis are for grains of all orientations side by side.", "While one sign of carrier conducts, the coefficient depends on how the relaxation time changes with energy, and not on its length. The second set of values has scattering in proportion to the density of states, which in doped crystals missed measurements by more, nearly always falling short, and sometimes had the wrong sign.", "The highest power factor is sought among the dopings of 10¹⁷ to 10²¹ per cm³ that give the coefficient the carriers' own sign, and leave the Fermi level within 0.5 eV of the gap.", "Doping only moves the Fermi level in the static crystal's bands, which is crude at 10²¹ per cm³. Phonon drag and polarons are left out, and whether the crystal can be so doped or so heated isn't calculated.", "The remaining notes are on the crystal's structure and ground state.", "r²SCAN puts Cu's and Ag's filled d levels too high, so such a compound's gap is typically 0.6 to 1.1 eV too narrow, and can close."], "caution": "Some of these results are doubtful; see the notes after them.", "structure": {"cell": {"a": 4.041, "b": 13.399, "c": 10.32}, "sites": [["Sr", "4c", 0, 0.2613, 0.25], ["Y", "4a", 0, 0, 0], ["Cu", "4c", 0, 0.5253, 0.25], ["Se", "8f", 0, 0.3586, 0.5661], ["S", "4c", 0, 0.9294, 0.25]], "relaxed_in": "r²SCAN", "starting_structure": "a calculated one from the Open Quantum Materials Database"}, "values": {"net_doping_per_cm3": [1e+18, 1e+19, 1e+20, 1e+21], "seebeck_coefficient_microvolt_per_K": {"300 K": [-416, -224, -75, null], "600 K": [-507, -311, -135, null], "900 K": [-561, -364, -179, null]}, "seebeck_coefficient_with_scattering_by_density_of_states_microvolt_per_K": {"300 K": [-371, -183, -48, null], "600 K": [-458, -263, -94, null], "900 K": [-509, -312, -131, null]}, "seebeck_coefficient_by_axis_microvolt_per_K": {"a": {"300 K": [-416, -225, -76, null], "600 K": [-508, -313, -137, null], "900 K": [-565, -368, -184, null]}, "b": {"300 K": [-416, -224, -75, null], "600 K": [-506, -310, -133, null], "900 K": [-558, -361, -174, null]}, "c": {"300 K": [-413, -222, -72, null], "600 K": [-502, -306, -130, null], "900 K": [-555, -358, -172, null]}}, "conductivity_over_relaxation_time_1e18_per_ohm_m_s": {"300 K": [0.055, 0.55, 5.3, null], "600 K": [0.054, 0.53, 5.2, null], "900 K": [0.052, 0.52, 5.1, null]}, "conductivity_over_relaxation_time_by_axis_1e18_per_ohm_m_s": {"a": {"300 K": [0.087, 0.87, 8.4, null], "600 K": [0.085, 0.85, 8.3, null], "900 K": [0.084, 0.84, 8.2, null]}, "b": {"300 K": [0.045, 0.45, 4.4, null], "600 K": [0.044, 0.44, 4.3, null], "900 K": [0.043, 0.42, 4.1, null]}, "c": {"300 K": [0.033, 0.33, 3.0, null], "600 K": [0.031, 0.31, 2.9, null], "900 K": [0.03, 0.29, 2.8, null]}}, "undoped_seebeck_coefficient_microvolt_per_K": {"900 K": -380}, "undoped_seebeck_coefficient_with_scattering_by_density_of_states_microvolt_per_K": {"900 K": -861}, "undoped_seebeck_coefficient_by_axis_microvolt_per_K": {"a": {"900 K": -494}, "b": {"900 K": -258}, "c": {"900 K": -273}}, "undoped_conductivity_over_relaxation_time_1e18_per_ohm_m_s": {"900 K": 3.6e-05}, "undoped_conductivity_over_relaxation_time_by_axis_1e18_per_ohm_m_s": {"a": {"900 K": 5.4e-05}, "b": {"900 K": 3.1e-05}, "c": {"900 K": 2.2e-05}}, "undoped_carriers_of_each_sign_per_cm3": {"900 K": 460000000000000.0}, "fermi_level_above_the_conduction_band_bottom_eV": {"300 K": [-0.06, 0.01, 0.14, null], "600 K": [-0.17, -0.05, 0.12, null], "900 K": [-0.31, -0.13, 0.09, null]}, "conductivity_mass_in_electron_masses": {"300 K": [0.51, 0.51, 0.53, null], "600 K": [0.53, 0.53, 0.54, null], "900 K": [0.54, 0.54, 0.56, null]}, "seebeck_mass_in_electron_masses": {"300 K": [0.55, 0.55, 0.56, null], "600 K": [0.55, 0.55, 0.56, null], "900 K": [0.56, 0.57, 0.57, null]}, "highest_power_factor_over_relaxation_time_1e10_W_per_m_K2_s": {"300 K": 3.3, "600 K": 9.4, "900 K": 17}, "doping_at_that_power_factor_per_cm3": {"300 K": 4e+19, "600 K": 1e+20, "900 K": 2e+20}, "seebeck_coefficient_at_that_power_factor_microvolt_per_K": {"300 K": -129, "600 K": -130, "900 K": -132}, "gap_of_these_bands_eV": 1.9}, "ground_state": {"method": "r²SCAN", "program": "dft", "energy_above_hull_meV_per_atom": 0, "magnetic_order": "none"}, "notes_on_the_results": {"notes": ["The bands are r²SCAN's, corrected by a fit to HSE06's own levels at 51 k-points. Near the edges the fit misses a point that is left out of it by about 10 meV, on average.", "The bands have a gap of 1.90 eV, against a gap of 1.34 eV in r²SCAN with spin–orbit coupling.", "Within 0.3 eV of their bottom, the conduction bands have minima at the zone-boundary point k = (0, 1, 0) (one valley). Here k is in the reciprocal axes of the conventional cell. Valleys with a barrier of under 15 meV between them count as one. Where two bands cross, the interpolation can make the crossing look like a valley.", "The sums count the calculated bands' states within 1.2 eV of the band edges, with BoltzTraP2's limit on the Fermi function's argument (fd._FD_XMAX) set to 60. For the second set, our script finds the mean squared velocity at each energy in bins of 0.005 meV, on up to eight randomly shifted k-meshes.", "BoltzTraP2 interpolated the bands from 309 k-points that symmetry leaves distinct, and misses further points near the edges by about 1 meV. The crystal's lattice planes lie up to 10.3 Å apart, so each k-point near a band edge was put on a line of 12 across the zone, at right angles to those planes. As a check, the sums were repeated with lines of half as many, and with a Fourier series that is smoother from one line to the next, each time with other random shifts. That changes the given tables of Seebeck coefficients and conductivities by 3% or less, with a coefficient's size taken as at least 86 μV/K and at most 500.", "The undoped values hang on the gap, and the coefficient above all on the assumption that electrons and holes have the same relaxation time. At 900 K they hold only for a perfect crystal, since a real one's defects can outnumber so few carriers. At 300 and 600 K so few carriers cross the gap that they aren't given.", "A null Seebeck coefficient at one doping is where the Fermi level would lie over 0.5 eV beyond the gap, which wasn't calculated."]}, "run_times": {"this_property": ["r²SCAN+SOC single point with band energies, 5 runs (12 atoms, 48 k-points): from 24 s (bands at 9 k-points) to 56 s (bands at 58 k-points) on 16 vCPUs (Intel Xeon), summing to 3.0 min.", "Gaussian-process model of a hybrid's correction to the bands, 4 runs: 1 s each on 4 vCPUs (AMD EPYC), summing to 4 s.", "HSE06+SOC single point with band energies, 4 runs (12 atoms, 20 k-points, light settings): from 2.0 min (bands at 9 k-points) to 2.4 min (bands at 12 k-points) on 32 vCPUs (Intel Xeon), summing to 8.9 min.", "r²SCAN+SOC single point with band energies, 2 runs (12 atoms, 48 k-points, bands at 88 k-points): 1.9 to 2.2 min each on 16 vCPUs (Intel Xeon).", "BoltzTraP2, band interpolation and Boltzmann transport, 3 runs (12 atoms, 9 bands): from 7 s to 10 s (both of those: 309 irreducible k-points) on 4 vCPUs (AMD EPYC), summing to 25 s.", "BoltzTraP2, band interpolation and search for valleys (12 atoms, 9 bands, 139 irreducible k-points): 2 s on 4 vCPUs (AMD EPYC).", "Together these used 6.7 vCPU-hours."]}}